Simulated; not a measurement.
{"material": "amorphous Be₂La₂O₅ on Si₃Ge", "family": "amorphous insulators on silicon, germanium and other cubic channels", "design": {"channel": "Si3Ge", "host": "La", "guest": "Be", "share": 0.5, "nitrogen": 0}, "what": "one cell of amorphous Be₂La₂O₅", "formula": "Be24La24O60", "method": "Quenched from the melt with the learned potential PET-MAD, which also gave the vibrations, and relaxed with its cell in r²SCAN (our DFT code). The gap with vibrations is from one snapshot, so its difference from the gap at rest is noisy. A gap is at Γ. It passes over one filled level for every 20 anions, and up to as many empty ones that are spread over fewer than ten atoms. The optical permittivity is from r²SCAN in VASP.", "check_against_measurements": {"summary": "This method failed its check, against internal photoemission from one group on 12 channels and photoemission from seven groups on silicon. Between channels, a change in the insulator's conduction edge over the channel's valence edge was 0.68 eV off (root mean square), where 0.5 was allowed and predicting no change gives 0.70. A change of insulator was 0.69 eV off for electrons, against 0.64, and 0.87 for holes, against 0.92. Without silica, both were about twice as far off as predicting no change. Against internal photoemission, the conduction edges of insulators other than silica lay 0.5 eV too low on silicon, on average, and 0.5 eV too high on germanium. Barriers for holes were 0.7 eV too high on average, and Al₂O₃'s and HfO₂'s on silicon 0.9 to 2.3 eV too high. Nine of the alloy channels weren't compared, SiGe among them. The channel's gap, which the barrier for electrons subtracts, is unchecked, as are the density, the permittivity and the bonds.", "properties": {}}, "caveats": ["By our own rule, a cell is partly crystallised if its cations' strongest Bragg peak is over half a perfect crystal's. Glassy ones have 0.15 to 0.4 of it, and some lie between.", "The hybrid's gaps of these glasses can miss those of real films by about 2 eV either way. Silica's is 9.9 eV against a measured 8.9 (Afanas'ev and Stesmans, 2000)."], "quench_ps": 14.4, "partly_crystallised": false, "density_g_cm3": 5.277, "optical_permittivity_zz": 3.782, "gap_ev": {"r2scan": 3.793, "hse06": 4.883, "dielectric_dependent_pbe0": 5.759, "dielectric_dependent_pbe0_with_vibrations": 5.644}, "cations": {"Be": {"anions_around": 3.625, "median_bond_angstrom": 1.623}, "La": {"anions_around": 7.083, "median_bond_angstrom": 2.496}}, "largest_force_left_ev_angstrom": 0.025, "structure_from_learned_potential": {"lattice_angstrom": [[11.233, 0.0, 0.0], [0.0, 11.233, 0.0], [0.0, 0.0, 11.233]], "sites_fractional": [["O", 0.3464, 0.6472, 0.4334], ["O", 0.389, 0.6226, 0.1962], ["O", 0.6913, 0.8957, 0.7497], ["La", 0.0066, 0.4728, 0.2661], ["O", 0.0762, 0.6706, 0.302], ["O", 0.7045, 0.291, 0.64], ["La", 0.4819, 0.3306, 0.3343], ["La", 0.9343, 0.7091, 0.9416], ["Be", 0.16, 0.0705, 0.9536], ["O", 0.802, 0.7939, 0.1872], ["Be", 0.073, 0.8009, 0.2385], ["O", 0.6308, 0.1699, 0.2723], ["O", 0.1804, 0.4146, 0.1272], ["La", 0.1036, 0.0359, 0.7125], ["La", 0.3039, 0.7961, 0.825], ["O", 0.1417, 0.6465, 0.877], ["Be", 0.5487, 0.8511, 0.7178], ["La", 0.494, 0.2345, 0.6573], ["O", 0.2841, 0.8142, 0.0304], ["O", 0.8328, 0.0895, 0.6524], ["Be", 0.04, 0.7809, 0.6406], ["Be", 0.7097, 0.8361, 0.0843], ["Be", 0.3104, 0.0801, 0.5297], ["La", 0.515, 0.6113, 0.5799], ["O", 0.6229, 0.7164, 0.0562], ["O", 0.3556, 0.9677, 0.4582], ["Be", 0.8483, 0.8214, 0.3203], ["O", 0.4076, 0.5246, 0.9888], ["O", 0.8023, 0.4358, 0.2712], ["O", 0.2438, 0.0012, 0.8622], ["Be", 0.7365, 0.1675, 0.5725], ["O", 0.1561, 0.0316, 0.0923], ["O", 0.4505, 0.9349, 0.7702], ["O", 0.8609, 0.1532, 0.2168], ["La", 0.4609, 0.8386, 0.1302], ["O", 0.8942, 0.4478, 0.6825], ["Be", 0.1831, 0.886, 0.1037], ["O", 0.9679, 0.5372, 0.0609], ["O", 0.8591, 0.3198, 0.9917], ["Be", 0.3383, 0.445, 0.7099], ["O", 0.0773, 0.2472, 0.7031], ["O", 0.2801, 0.4884, 0.5889], ["O", 0.7909, 0.1976, 0.4434], ["La", 0.7122, 0.3079, 0.1209], ["Be", 0.9923, 0.6782, 0.4158], ["Be", 0.2893, 0.5239, 0.4541], ["Be", 0.7041, 0.0354, 0.7058], ["O", 0.7743, 0.9074, 0.4119], ["O", 0.9772, 0.8971, 0.5866], ["O", 0.0088, 0.0777, 0.9206], ["La", 0.2009, 0.6118, 0.0679], ["O", 0.9497, 0.7133, 0.7343], ["Be", 0.4198, 0.6685, 0.3198], ["La", 0.9397, 0.0386, 0.4479], ["O", 0.4568, 0.1602, 0.8458], ["O", 0.255, 0.3877, 0.7961], ["La", 0.2143, 0.8169, 0.4574], ["La", 0.0464, 0.2547, 0.0709], ["O", 0.3482, 0.2705, 0.1928], ["O", 0.2763, 0.4273, 0.3594], ["La", 0.9162, 0.9794, 0.1055], ["La", 0.7934, 0.42, 0.4995], ["Be", 0.5734, 0.1273, 0.9155], ["Be", 0.368, 0.0466, 0.7877], ["O", 0.8553, 0.6826, 0.3956], ["O", 0.3736, 0.2069, 0.467], ["O", 0.1257, 0.2599, 0.2844], ["O", 0.6411, 0.9556, 0.1206], ["O", 0.813, 0.5316, 0.883], ["La", 0.8738, 0.2543, 0.7844], ["O", 0.4746, 0.448, 0.7244], ["Be", 0.5735, 0.0766, 0.1592], ["La", 0.3694, 0.3069, 0.9814], ["O", 0.5652, 0.1735, 0.045], ["O", 0.5924, 0.4895, 0.4266], ["La", 0.5627, 0.9554, 0.4215], ["O", 0.6913, 0.0856, 0.8528], ["O", 0.4531, 0.025, 0.2234], ["O", 0.3151, 0.1038, 0.6659], ["La", 0.0815, 0.5329, 0.7073], ["La", 0.5899, 0.584, 0.8866], ["O", 0.0331, 0.3898, 0.8807], ["O", 0.0055, 0.4217, 0.4626], ["Be", 0.2361, 0.3483, 0.24], ["O", 0.4999, 0.714, 0.7748], ["La", 0.7922, 0.7845, 0.5957], ["O", 0.0582, 0.682, 0.5347], ["O", 0.7938, 0.8757, 0.9652], ["O", 0.5274, 0.7538, 0.3212], ["O", 0.2115, 0.8645, 0.2488], ["O", 0.5629, 0.4582, 0.153], ["Be", 0.4551, 0.535, 0.1165], ["Be", 0.9218, 0.4505, 0.9561], ["La", 0.6892, 0.6203, 0.252], ["Be", 0.7617, 0.1666, 0.3138], ["O", 0.6217, 0.0798, 0.5934], ["Be", 0.1419, 0.3073, 0.825], ["O", 0.5722, 0.8112, 0.5762], ["La", 0.2647, 0.0805, 0.2755], ["O", 0.1918, 0.216, 0.9349], ["O", 0.9802, 0.8874, 0.3048], ["O", 0.0582, 0.8076, 0.093], ["La", 0.1629, 0.2946, 0.5032], ["Be", 0.8094, 0.5329, 0.7445], ["O", 0.1739, 0.8281, 0.6703], ["Be", 0.7244, 0.9481, 0.8728], ["O", 0.7088, 0.5907, 0.6721], ["O", 0.1549, 0.0797, 0.4885]]}, "structure_after_r2scan": {"lattice_angstrom": [[11.234, -0.07, -0.01], [-0.07, 11.181, 0.053], [-0.01, 0.053, 11.299]], "sites_fractional": [["O", 0.3457, 0.6488, 0.4329], ["O", 0.3944, 0.6216, 0.1985], ["O", 0.6907, 0.8951, 0.7531], ["La", 0.0039, 0.471, 0.2677], ["O", 0.0724, 0.6707, 0.306], ["O", 0.7068, 0.289, 0.6407], ["La", 0.4819, 0.3303, 0.3294], ["La", 0.9337, 0.7062, 0.943], ["Be", 0.1587, 0.0704, 0.9515], ["O", 0.798, 0.7989, 0.1895], ["Be", 0.0712, 0.8005, 0.2397], ["O", 0.6326, 0.1694, 0.2677], ["O", 0.1779, 0.4166, 0.1314], ["La", 0.1039, 0.0348, 0.7116], ["La", 0.3046, 0.7978, 0.8271], ["O", 0.1402, 0.6479, 0.8816], ["Be", 0.5484, 0.8511, 0.7185], ["La", 0.4964, 0.2343, 0.6548], ["O", 0.2842, 0.8175, 0.032], ["O", 0.8336, 0.0869, 0.6524], ["Be", 0.039, 0.7788, 0.6411], ["Be", 0.7094, 0.8375, 0.0817], ["Be", 0.3103, 0.0784, 0.5284], ["La", 0.5139, 0.6121, 0.5808], ["O", 0.6232, 0.7174, 0.0552], ["O", 0.3538, 0.964, 0.4592], ["Be", 0.8463, 0.8237, 0.3218], ["O", 0.403, 0.5297, 0.9884], ["O", 0.7985, 0.4361, 0.2725], ["O", 0.2437, 0.0021, 0.8606], ["Be", 0.7379, 0.1658, 0.5733], ["O", 0.1561, 0.0322, 0.0911], ["O", 0.4506, 0.9368, 0.7684], ["O", 0.8637, 0.1493, 0.2213], ["La", 0.4623, 0.8403, 0.1307], ["O", 0.8964, 0.4503, 0.6827], ["Be", 0.183, 0.8866, 0.1045], ["O", 0.9641, 0.5323, 0.0615], ["O", 0.8611, 0.3141, 0.9917], ["Be", 0.3403, 0.4444, 0.7106], ["O", 0.0787, 0.2479, 0.7037], ["O", 0.2867, 0.4849, 0.5872], ["O", 0.7874, 0.1965, 0.4435], ["La", 0.7135, 0.31, 0.1196], ["Be", 0.9873, 0.6761, 0.4182], ["Be", 0.2928, 0.5226, 0.453], ["Be", 0.7034, 0.0348, 0.7079], ["O", 0.7741, 0.9093, 0.4123], ["O", 0.9817, 0.8971, 0.5839], ["O", 0.0104, 0.076, 0.9167], ["La", 0.2026, 0.6133, 0.0707], ["O", 0.9478, 0.7146, 0.7374], ["Be", 0.4214, 0.6705, 0.3212], ["La", 0.9396, 0.0423, 0.4438], ["O", 0.4564, 0.1613, 0.8439], ["O", 0.2533, 0.3915, 0.7961], ["La", 0.2098, 0.8141, 0.4582], ["La", 0.0512, 0.2556, 0.0712], ["O", 0.3459, 0.2716, 0.1895], ["O", 0.2775, 0.426, 0.3593], ["La", 0.9174, 0.9798, 0.105], ["La", 0.7921, 0.4228, 0.5022], ["Be", 0.5727, 0.1284, 0.9149], ["Be", 0.368, 0.0481, 0.7858], ["O", 0.8508, 0.6825, 0.3969], ["O", 0.3793, 0.2027, 0.4631], ["O", 0.1276, 0.2562, 0.2863], ["O", 0.6402, 0.9594, 0.1104], ["O", 0.8108, 0.5274, 0.8823], ["La", 0.8759, 0.2521, 0.7844], ["O", 0.4761, 0.4461, 0.7303], ["Be", 0.5736, 0.0789, 0.1564], ["La", 0.3723, 0.3092, 0.9787], ["O", 0.5631, 0.1784, 0.0422], ["O", 0.5886, 0.489, 0.4271], ["La", 0.5615, 0.9573, 0.4227], ["O", 0.6903, 0.0859, 0.8527], ["O", 0.4545, 0.0254, 0.2227], ["O", 0.315, 0.105, 0.6637], ["La", 0.0842, 0.5339, 0.7126], ["La", 0.5893, 0.5831, 0.8867], ["O", 0.0333, 0.3898, 0.8809], ["O", 0.0034, 0.4141, 0.4615], ["Be", 0.2354, 0.3472, 0.2412], ["O", 0.4996, 0.7151, 0.7753], ["La", 0.7925, 0.7887, 0.598], ["O", 0.0521, 0.6784, 0.537], ["O", 0.7963, 0.8751, 0.9657], ["O", 0.5288, 0.7578, 0.3227], ["O", 0.2103, 0.8639, 0.249], ["O", 0.5646, 0.4593, 0.1422], ["Be", 0.4566, 0.5386, 0.1132], ["Be", 0.9199, 0.4468, 0.9558], ["La", 0.6872, 0.6218, 0.2518], ["Be", 0.7618, 0.1672, 0.3135], ["O", 0.6219, 0.0783, 0.5955], ["Be", 0.1424, 0.307, 0.8249], ["O", 0.573, 0.8121, 0.5777], ["La", 0.2648, 0.0788, 0.2762], ["O", 0.1927, 0.2171, 0.9341], ["O", 0.9798, 0.8884, 0.3048], ["O", 0.0576, 0.8063, 0.0952], ["La", 0.1653, 0.2951, 0.5035], ["Be", 0.8111, 0.5348, 0.7439], ["O", 0.1747, 0.8195, 0.6715], ["Be", 0.7244, 0.9483, 0.8752], ["O", 0.7104, 0.5914, 0.669], ["O", 0.1565, 0.0797, 0.4881]]}, "run_times": ["r²SCAN and HSE06 on the channel's crystal in our DFT code (8 atoms): 120 s on 16 vCPUs (Intel Xeon).", "melt, quench and vibrations of the glass with PET-MAD, 6 runs (108 atoms): 2,300 to 4,019 s each on 4 vCPUs (AMD EPYC).", "r²SCAN relaxation of the glass in our DFT code, 6 runs (108 atoms): 173 to 615 s each on 16 vCPUs (AMD EPYC, Intel Xeon).", "levels of the glass in our DFT code, once with HSE06 and twice with dielectric-dependent PBE0, 6 runs (108 atoms): 226 to 389 s each on 16 vCPUs (AMD EPYC, Intel Xeon).", "melt and quench of the insulator on the channel with PET-MAD, 10 runs (230 atoms): 471 to 2,095 s each on 16 vCPUs (AMD EPYC, Intel Xeon).", "r²SCAN relaxation of the stack in our DFT code, 10 runs (230 atoms): 203 to 580 s each on 16 vCPUs (Intel Xeon)."]}